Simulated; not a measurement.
{"series": "Br on S in cubic ZnS", "what_changes": "the dopant's concentration, and with it the shape of its ordered array", "about": "These values are gathered from the members' own records, and the series may have further members that aren't given here. A pair of members is compared in the methods that have both. The methods disagree on it if two put it in opposite orders, each by more than any stated margin, and it's otherwise too close to tell if one is within that margin. Signs are counted likewise. A percentage is null where the mean size is within the margin. Agreement between methods doesn't show that they're right.", "quantities": [{"quantity": "free electrons for each dopant, with holes negative", "methods_and_checks": ["Plane-wave PAW calculations in VASP 6.6.1 (our patched build) of ordered supercells with the undoped lattice, on r²SCAN's structures (with rVV10 in a layered host), with no spin–orbit coupling. Our own script unfolds their bands onto the host's."], "members": [{"member": "1.56% of the S sites (4.0×10²⁰ cm⁻³)", "r²SCAN": 1.0, "TASK": 1.0, "LAK": 1.0}, {"member": "3.12% of the S sites (8.0×10²⁰ cm⁻³)", "note": "In HSE06, r²SCAN, TASK and LAK its effect on the Fermi level is uncertain.", "HSE06": 1.0, "r²SCAN": 1.0, "TASK": 1.0, "LAK": 1.0}, {"member": "6.25% of the S sites (1.6×10²¹ cm⁻³)", "note": "In HSE06, r²SCAN, TASK and LAK its effect on the Fermi level is uncertain. In TASK it mixes so much with the band that its mass is rough.", "HSE06": 1.0, "r²SCAN": 1.0, "TASK": 1.0, "LAK": 1.0}], "agreement": {"margin": 0.15, "all methods": {"on_each_member's_sign": {"agree": 3, "disagree": 0}, "on_each_pair's_order": {"agree": 0, "disagree": 0, "too_close_to_tell": 3}}, "TASK against r²SCAN": {"on_each_member's_sign": {"agree": 3, "disagree": 0}, "on_each_pair's_order": {"agree": 0, "disagree": 0, "too_close_to_tell": 3}, "mean_difference": 0.0, "mean_absolute_difference_as_percent_of_the_mean_size": 0.0, "mean_absolute_difference_in_changes_between_members_as_percent_of_their_mean_size": null}, "LAK against r²SCAN": {"on_each_member's_sign": {"agree": 3, "disagree": 0}, "on_each_pair's_order": {"agree": 0, "disagree": 0, "too_close_to_tell": 3}, "mean_difference": 0.0, "mean_absolute_difference_as_percent_of_the_mean_size": 0.0, "mean_absolute_difference_in_changes_between_members_as_percent_of_their_mean_size": null}, "HSE06 against r²SCAN": {"on_each_member's_sign": {"agree": 2, "disagree": 0}, "on_each_pair's_order": {"agree": 0, "disagree": 0, "too_close_to_tell": 1}, "mean_difference": 0.0, "mean_absolute_difference_as_percent_of_the_mean_size": 0.0, "mean_absolute_difference_in_changes_between_members_as_percent_of_their_mean_size": null}}}, {"quantity": "the change in the gap between the host's band edges, at the undoped lattice, in eV", "methods_and_checks": ["Plane-wave PAW calculations in VASP 6.6.1 (our patched build) of ordered supercells with the undoped lattice, on r²SCAN's structures (with rVV10 in a layered host), with no spin–orbit coupling. Our own script unfolds their bands onto the host's. None of these functionals has the carriers' dynamical screening, which narrows a real doped crystal's gap, and only the hybrid has part of their exchange. The gap's narrowing by carriers missed our check: for Si in β-Ga₂O₃ and Zn in GaAs, HSE06 gave only about 12% of that inferred from measurements, and the meta-GGAs about 5%. For 11 isovalent dopants in tetrahedral hosts and In₂O₃, HSE06's change of gap, with the lattice free, always had the measured sign, and a median error of 0.02 eV, or 18% (15 to 34% in the meta-GGAs). It missed our check on the differences between one host's dopants. The array's shape matters. For 147 dopants in two shapes of cell, scaled to one concentration, r²SCAN's change of gap differed by a median of 0.012 eV (28% of it), and for one in ten by over 0.04 eV, or more than its own size. The edges are the host's own, at Γ and at Γ, and each is the mean of any states that the dopant splits, at one k-point of the cell. Its own states, a split-off one or another valley may lie further into the gap."], "members": [{"member": "1.56% of the S sites (4.0×10²⁰ cm⁻³)", "r²SCAN": -0.017, "TASK": -0.043, "LAK": -0.016}, {"member": "3.12% of the S sites (8.0×10²⁰ cm⁻³)", "note": "In HSE06, r²SCAN, TASK and LAK its effect on the Fermi level is uncertain.", "HSE06": -0.086, "r²SCAN": -0.012, "TASK": -0.055, "LAK": -0.005}, {"member": "6.25% of the S sites (1.6×10²¹ cm⁻³)", "note": "In HSE06, r²SCAN, TASK and LAK its effect on the Fermi level is uncertain. In TASK it mixes so much with the band that its mass is rough.", "HSE06": -0.132, "r²SCAN": -0.01, "TASK": -0.121, "LAK": 0.007}], "agreement": {"margin": 0.01, "all methods": {"on_each_member's_sign": {"agree": 1, "disagree": 0, "too_close_to_tell": 2}, "on_each_pair's_order": {"agree": 0, "disagree": 3}}, "TASK against r²SCAN": {"on_each_member's_sign": {"agree": 2, "disagree": 0, "too_close_to_tell": 1}, "on_each_pair's_order": {"agree": 0, "disagree": 0, "too_close_to_tell": 3}, "mean_difference": -0.06, "mean_absolute_difference_as_percent_of_the_mean_size": 461.5, "mean_absolute_difference_in_changes_between_members_as_percent_of_their_mean_size": null}, "LAK against r²SCAN": {"on_each_member's_sign": {"agree": 1, "disagree": 0, "too_close_to_tell": 2}, "on_each_pair's_order": {"agree": 0, "disagree": 0, "too_close_to_tell": 3}, "mean_difference": 0.00833, "mean_absolute_difference_as_percent_of_the_mean_size": 64.1, "mean_absolute_difference_in_changes_between_members_as_percent_of_their_mean_size": null}, "HSE06 against r²SCAN": {"on_each_member's_sign": {"agree": 1, "disagree": 0, "too_close_to_tell": 1}, "on_each_pair's_order": {"agree": 0, "disagree": 0, "too_close_to_tell": 1}, "mean_difference": -0.098, "mean_absolute_difference_as_percent_of_the_mean_size": 890.9, "mean_absolute_difference_in_changes_between_members_as_percent_of_their_mean_size": null}}}, {"quantity": "the change in the gap once the lattice is free, in eV", "methods_and_checks": ["Plane-wave PAW calculations in VASP 6.6.1 (our patched build) of ordered supercells with the undoped lattice, on r²SCAN's structures (with rVV10 in a layered host), with no spin–orbit coupling. Our own script unfolds their bands onto the host's. None of these functionals has the carriers' dynamical screening, which narrows a real doped crystal's gap, and only the hybrid has part of their exchange. The gap's narrowing by carriers missed our check: for Si in β-Ga₂O₃ and Zn in GaAs, HSE06 gave only about 12% of that inferred from measurements, and the meta-GGAs about 5%. For 11 isovalent dopants in tetrahedral hosts and In₂O₃, HSE06's change of gap, with the lattice free, always had the measured sign, and a median error of 0.02 eV, or 18% (15 to 34% in the meta-GGAs). It missed our check on the differences between one host's dopants. The array's shape matters. For 147 dopants in two shapes of cell, scaled to one concentration, r²SCAN's change of gap differed by a median of 0.012 eV (28% of it), and for one in ten by over 0.04 eV, or more than its own size. The edges are the host's own, at Γ and at Γ, and each is the mean of any states that the dopant splits, at one k-point of the cell. Its own states, a split-off one or another valley may lie further into the gap. To that is added the undoped host's change of gap, in r²SCAN, under the strain that would free the doped cell."], "members": [{"member": "1.56% of the S sites (4.0×10²⁰ cm⁻³)", "r²SCAN": -0.057, "TASK": -0.083, "LAK": -0.055}, {"member": "3.12% of the S sites (8.0×10²⁰ cm⁻³)", "note": "In HSE06, r²SCAN, TASK and LAK its effect on the Fermi level is uncertain.", "HSE06": -0.16, "r²SCAN": -0.086, "TASK": -0.129, "LAK": -0.079}, {"member": "6.25% of the S sites (1.6×10²¹ cm⁻³)", "note": "In HSE06, r²SCAN, TASK and LAK its effect on the Fermi level is uncertain. In TASK it mixes so much with the band that its mass is rough.", "HSE06": -0.255, "r²SCAN": -0.133, "TASK": -0.244, "LAK": -0.116}], "agreement": {"margin": 0.01, "all methods": {"on_each_member's_sign": {"agree": 3, "disagree": 0}, "on_each_pair's_order": {"agree": 3, "disagree": 0}}, "TASK against r²SCAN": {"on_each_member's_sign": {"agree": 3, "disagree": 0}, "on_each_pair's_order": {"agree": 3, "disagree": 0}, "mean_difference": -0.06, "mean_absolute_difference_as_percent_of_the_mean_size": 65.2, "mean_absolute_difference_in_changes_between_members_as_percent_of_their_mean_size": 111.8}, "LAK against r²SCAN": {"on_each_member's_sign": {"agree": 3, "disagree": 0}, "on_each_pair's_order": {"agree": 3, "disagree": 0}, "mean_difference": 0.00867, "mean_absolute_difference_as_percent_of_the_mean_size": 9.4, "mean_absolute_difference_in_changes_between_members_as_percent_of_their_mean_size": 19.7}, "HSE06 against r²SCAN": {"on_each_member's_sign": {"agree": 2, "disagree": 0}, "on_each_pair's_order": {"agree": 1, "disagree": 0}, "mean_difference": -0.098, "mean_absolute_difference_as_percent_of_the_mean_size": 89.5, "mean_absolute_difference_in_changes_between_members_as_percent_of_their_mean_size": 102.1}}}, {"quantity": "the Fermi level's depth into the conduction band, in eV", "methods_and_checks": ["Plane-wave PAW calculations in VASP 6.6.1 (our patched build) of ordered supercells with the undoped lattice, on r²SCAN's structures (with rVV10 in a layered host), with no spin–orbit coupling. Our own script unfolds their bands onto the host's. The rise of the absorption edge, or of the Fermi level over the valence edge, missed our check: for 10 donors in oxides and GaN, HSE06's was always above the measured one, by a median of 0.24 eV, or 82%, and the meta-GGAs' by 0.23 to 0.29 eV. It had the right order in 39 of the 41 pairs of one lab's samples that differ by over 0.05 eV. Between two shapes of cell, for 120 donors and acceptors in r²SCAN, the dopant's effect on the Fermi level differed by a median of 0.006 eV (2% of its depth), and for one in ten by over 0.04 eV (9%). Its effect on the mass differed by under 4% of the mass for nine in ten."], "members": [{"member": "1.56% of the S sites (4.0×10²⁰ cm⁻³)", "r²SCAN": 0.727, "TASK": 0.631, "LAK": 0.672}, {"member": "3.12% of the S sites (8.0×10²⁰ cm⁻³)", "note": "In HSE06, r²SCAN, TASK and LAK its effect on the Fermi level is uncertain.", "HSE06": 1.046, "r²SCAN": 1.002, "TASK": 0.851, "LAK": 0.91}, {"member": "6.25% of the S sites (1.6×10²¹ cm⁻³)", "note": "In HSE06, r²SCAN, TASK and LAK its effect on the Fermi level is uncertain. In TASK it mixes so much with the band that its mass is rough.", "HSE06": 1.251, "r²SCAN": 1.163, "TASK": 0.966, "LAK": 1.056}], "agreement": {"margin": 0.03, "all methods": {"on_each_member's_sign": {"agree": 3, "disagree": 0}, "on_each_pair's_order": {"agree": 3, "disagree": 0}}, "TASK against r²SCAN": {"on_each_member's_sign": {"agree": 3, "disagree": 0}, "on_each_pair's_order": {"agree": 3, "disagree": 0}, "mean_difference": -0.148, "mean_absolute_difference_as_percent_of_the_mean_size": 15.4, "mean_absolute_difference_in_changes_between_members_as_percent_of_their_mean_size": 23.2}, "LAK against r²SCAN": {"on_each_member's_sign": {"agree": 3, "disagree": 0}, "on_each_pair's_order": {"agree": 3, "disagree": 0}, "mean_difference": -0.0847, "mean_absolute_difference_as_percent_of_the_mean_size": 8.8, "mean_absolute_difference_in_changes_between_members_as_percent_of_their_mean_size": 11.9}, "HSE06 against r²SCAN": {"on_each_member's_sign": {"agree": 2, "disagree": 0}, "on_each_pair's_order": {"agree": 1, "disagree": 0}, "mean_difference": 0.066, "mean_absolute_difference_as_percent_of_the_mean_size": 6.1, "mean_absolute_difference_in_changes_between_members_as_percent_of_their_mean_size": 27.3}}}, {"quantity": "the electrons' optical mass, in free electron masses", "methods_and_checks": ["Plane-wave PAW calculations in VASP 6.6.1 (our patched build) of ordered supercells with the undoped lattice, on r²SCAN's structures (with rVV10 in a layered host), with no spin–orbit coupling. Our own script unfolds their bands onto the host's. The masses missed our check against measured plasma energies: for 10 pairs of host and dopant, HSE06's median error was 32%, and the meta-GGAs' 19 to 34%. In HSE06, Mo in In₂O₃ got no mass, and counts as a miss. P in Ge was within 1%, Sn in In₂O₃ about 10% too light, C in GaAs 45% too heavy, and Nb in SrTiO₃ 65% too light. Two labs' masses for Al in ZnO themselves differ by a factor of 1.8. Between two shapes of cell, for 120 donors and acceptors in r²SCAN, the dopant's effect on the Fermi level differed by a median of 0.006 eV (2% of its depth), and for one in ten by over 0.04 eV (9%). Its effect on the mass differed by under 4% of the mass for nine in ten."], "members": [{"member": "1.56% of the S sites (4.0×10²⁰ cm⁻³)", "r²SCAN": 0.361, "TASK": 0.401, "LAK": 0.378}, {"member": "3.12% of the S sites (8.0×10²⁰ cm⁻³)", "note": "In HSE06, r²SCAN, TASK and LAK its effect on the Fermi level is uncertain.", "HSE06": 0.421, "r²SCAN": 0.457, "TASK": 0.484, "LAK": 0.467}, {"member": "6.25% of the S sites (1.6×10²¹ cm⁻³)", "note": "In HSE06, r²SCAN, TASK and LAK its effect on the Fermi level is uncertain. In TASK it mixes so much with the band that its mass is rough.", "HSE06": 0.453, "r²SCAN": 0.493, "TASK": 0.422, "LAK": 0.51}], "agreement": {"margin": 0.03, "all methods": {"on_each_member's_sign": {"agree": 3, "disagree": 0}, "on_each_pair's_order": {"agree": 1, "disagree": 1, "too_close_to_tell": 1}}, "TASK against r²SCAN": {"on_each_member's_sign": {"agree": 3, "disagree": 0}, "on_each_pair's_order": {"agree": 1, "disagree": 1, "too_close_to_tell": 1}, "mean_difference": -0.00133, "mean_absolute_difference_as_percent_of_the_mean_size": 10.5, "mean_absolute_difference_in_changes_between_members_as_percent_of_their_mean_size": 84.1}, "LAK against r²SCAN": {"on_each_member's_sign": {"agree": 3, "disagree": 0}, "on_each_pair's_order": {"agree": 3, "disagree": 0}, "mean_difference": 0.0147, "mean_absolute_difference_as_percent_of_the_mean_size": 3.4, "mean_absolute_difference_in_changes_between_members_as_percent_of_their_mean_size": 5.3}, "HSE06 against r²SCAN": {"on_each_member's_sign": {"agree": 2, "disagree": 0}, "on_each_pair's_order": {"agree": 1, "disagree": 0}, "mean_difference": -0.038, "mean_absolute_difference_as_percent_of_the_mean_size": 8.0, "mean_absolute_difference_in_changes_between_members_as_percent_of_their_mean_size": 11.1}}}, {"quantity": "the electrons' optical mass over that of the undoped host's rigid bands with as many, less one, in %", "methods_and_checks": ["Plane-wave PAW calculations in VASP 6.6.1 (our patched build) of ordered supercells with the undoped lattice, on r²SCAN's structures (with rVV10 in a layered host), with no spin–orbit coupling. Our own script unfolds their bands onto the host's. Between two shapes of cell, for 120 donors and acceptors in r²SCAN, the dopant's effect on the Fermi level differed by a median of 0.006 eV (2% of its depth), and for one in ten by over 0.04 eV (9%). Its effect on the mass differed by under 4% of the mass for nine in ten."], "members": [{"member": "1.56% of the S sites (4.0×10²⁰ cm⁻³)", "r²SCAN": 1.0, "TASK": 1.0, "LAK": 1.0}, {"member": "3.12% of the S sites (8.0×10²⁰ cm⁻³)", "note": "In HSE06, r²SCAN, TASK and LAK its effect on the Fermi level is uncertain.", "HSE06": -1.0, "r²SCAN": 1.0, "TASK": -1.0, "LAK": 1.0}, {"member": "6.25% of the S sites (1.6×10²¹ cm⁻³)", "note": "In HSE06, r²SCAN, TASK and LAK its effect on the Fermi level is uncertain. In TASK it mixes so much with the band that its mass is rough.", "HSE06": -7.0, "r²SCAN": -2.0, "TASK": -15.0, "LAK": -1.0}], "agreement": {"margin": 8.0, "all methods": {"on_each_member's_sign": {"agree": 0, "disagree": 0, "too_close_to_tell": 3}, "on_each_pair's_order": {"agree": 0, "disagree": 0, "too_close_to_tell": 3}}, "TASK against r²SCAN": {"on_each_member's_sign": {"agree": 0, "disagree": 0, "too_close_to_tell": 3}, "on_each_pair's_order": {"agree": 0, "disagree": 0, "too_close_to_tell": 3}, "mean_difference": -5.0, "mean_absolute_difference_as_percent_of_the_mean_size": null, "mean_absolute_difference_in_changes_between_members_as_percent_of_their_mean_size": null}, "LAK against r²SCAN": {"on_each_member's_sign": {"agree": 0, "disagree": 0, "too_close_to_tell": 3}, "on_each_pair's_order": {"agree": 0, "disagree": 0, "too_close_to_tell": 3}, "mean_difference": 0.333, "mean_absolute_difference_as_percent_of_the_mean_size": null, "mean_absolute_difference_in_changes_between_members_as_percent_of_their_mean_size": null}, "HSE06 against r²SCAN": {"on_each_member's_sign": {"agree": 0, "disagree": 0, "too_close_to_tell": 2}, "on_each_pair's_order": {"agree": 0, "disagree": 0, "too_close_to_tell": 1}, "mean_difference": -3.5, "mean_absolute_difference_as_percent_of_the_mean_size": null, "mean_absolute_difference_in_changes_between_members_as_percent_of_their_mean_size": null}}}, {"quantity": "the rise of the vertical absorption edge with electrons, at the undoped lattice, in eV", "methods_and_checks": ["Plane-wave PAW calculations in VASP 6.6.1 (our patched build) of ordered supercells with the undoped lattice, on r²SCAN's structures (with rVV10 in a layered host), with no spin–orbit coupling. Our own script unfolds their bands onto the host's. None of these functionals has the carriers' dynamical screening, which narrows a real doped crystal's gap, and only the hybrid has part of their exchange. The rise of the absorption edge, or of the Fermi level over the valence edge, missed our check: for 10 donors in oxides and GaN, HSE06's was always above the measured one, by a median of 0.24 eV, or 82%, and the meta-GGAs' by 0.23 to 0.29 eV. It had the right order in 39 of the 41 pairs of one lab's samples that differ by over 0.05 eV."], "members": [{"member": "1.56% of the S sites (4.0×10²⁰ cm⁻³)", "r²SCAN": 0.77, "TASK": 0.652, "LAK": 0.717}, {"member": "3.12% of the S sites (8.0×10²⁰ cm⁻³)", "note": "In HSE06, r²SCAN, TASK and LAK its effect on the Fermi level is uncertain.", "HSE06": 1.058, "r²SCAN": 1.087, "TASK": 0.892, "LAK": 0.998}, {"member": "6.25% of the S sites (1.6×10²¹ cm⁻³)", "note": "In HSE06, r²SCAN, TASK and LAK its effect on the Fermi level is uncertain. In TASK it mixes so much with the band that its mass is rough.", "HSE06": 1.244, "r²SCAN": 1.278, "TASK": 0.96, "LAK": 1.182}], "agreement": {"margin": 0.03, "all methods": {"on_each_member's_sign": {"agree": 3, "disagree": 0}, "on_each_pair's_order": {"agree": 3, "disagree": 0}}, "TASK against r²SCAN": {"on_each_member's_sign": {"agree": 3, "disagree": 0}, "on_each_pair's_order": {"agree": 3, "disagree": 0}, "mean_difference": -0.21, "mean_absolute_difference_as_percent_of_the_mean_size": 20.1, "mean_absolute_difference_in_changes_between_members_as_percent_of_their_mean_size": 39.4}, "LAK against r²SCAN": {"on_each_member's_sign": {"agree": 3, "disagree": 0}, "on_each_pair's_order": {"agree": 3, "disagree": 0}, "mean_difference": -0.0793, "mean_absolute_difference_as_percent_of_the_mean_size": 7.6, "mean_absolute_difference_in_changes_between_members_as_percent_of_their_mean_size": 8.5}, "HSE06 against r²SCAN": {"on_each_member's_sign": {"agree": 2, "disagree": 0}, "on_each_pair's_order": {"agree": 1, "disagree": 0}, "mean_difference": -0.0315, "mean_absolute_difference_as_percent_of_the_mean_size": 2.7, "mean_absolute_difference_in_changes_between_members_as_percent_of_their_mean_size": 2.6}}}, {"quantity": "the lattice's mean linear strain over the dopants' density, in Å³", "methods_and_checks": [{"for": ["1.56% of the S sites (4.0×10²⁰ cm⁻³)"], "about": "r²SCAN in VASP 6.6.1 (our patched build): the stress of an ordered supercell, relaxed at the undoped lattice, over the host's stiffness. Against measured lattices, for 17 dopants in Si, Ge, diamond, GaAs, GaSb and two oxides, the median error in the strain over the dopants' density was 0.25 Å³, or 9%, with every sign right, which passed our check. In those oxides, Nb's in SrTiO₃ was 1% too large, and Sn's in In₂O₃ 37% too small. It has no layered host."}, {"for": ["3.12% of the S sites (8.0×10²⁰ cm⁻³)", "6.25% of the S sites (1.6×10²¹ cm⁻³)"], "about": "r²SCAN in VASP 6.6.1 (our patched build): the stress of an ordered supercell, relaxed at the undoped lattice, over the host's stiffness. Against measured lattices, for 17 dopants in Si, Ge, diamond, GaAs, GaSb and two oxides, the median error in the strain over the dopants' density was 0.25 Å³, or 9%, with every sign right, which passed our check. In those oxides, Nb's in SrTiO₃ was 1% too large, and Sn's in In₂O₃ 37% too small. It has no layered host. "}], "members": [{"member": "1.56% of the S sites (4.0×10²⁰ cm⁻³)", "r²SCAN": 7.17}, {"member": "3.12% of the S sites (8.0×10²⁰ cm⁻³)", "note": "In HSE06, r²SCAN, TASK and LAK its effect on the Fermi level is uncertain.", "r²SCAN": 6.66}, {"member": "6.25% of the S sites (1.6×10²¹ cm⁻³)", "note": "In HSE06, r²SCAN, TASK and LAK its effect on the Fermi level is uncertain. In TASK it mixes so much with the band that its mass is rough.", "r²SCAN": 5.55}]}]}